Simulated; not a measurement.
{"formula": "WTe2", "space_group": "Pmn2_1", "property": "core-level shift in X-ray photoemission", "of": {"line": "W 4f", "reference": "tungsten, in space group 229"}, "method": {"name": "r²SCAN without spin–orbit coupling, with a core electron lifted to the Fermi level on one atom in a supercell of 48 atoms, and the valence electrons relaxed (ΔSCF). Our own script subtracts the reference crystal's result", "program": "VASP 6.6.1", "known_error": "In our tests on 43 lines of metals it missed the measured shifts by 0.3 eV on average, and Pd's and Pt's in intermetallics were about 0.6 too high."}, "notes": ["The sites of W are numbered as the structure lists them, and a value without a site is the mean over its atoms.", "A positive shift is a higher binding energy than the reference's. The initial-state part is from the level's depth in the ground state, and the screening part is positive where the hole is screened less well than in the reference. Satellites, vibrations and surfaces are left out.", "The level's depth is from the crystal's own cell, and the screening part from two runs of the supercell with the same settings, with the hole and without. There the hole's atom is a species of its own, and the others may have softer PAW files.", "The reference was calculated at its measured structure."], "caution": "The crystal's structure or ground state is in some doubt; see the notes after the results.", "values": {"binding_energy_from_the_fermi_level_eV": 31.39, "binding_energy_shift_eV": -0.01, "initial_state_part_eV": 0.13, "screening_part_eV": -0.15, "binding_energy_from_the_fermi_level_by_site_eV": {"W1": 31.39, "W2": 31.39}, "binding_energy_shift_by_site_eV": {"W1": -0.01, "W2": -0.01}, "initial_state_part_by_site_eV": {"W1": 0.13, "W2": 0.13}, "screening_part_by_site_eV": {"W1": -0.15, "W2": -0.15}, "counted_from": "the Fermi level", "reference_counted_from": "the Fermi level"}, "structure": {"cell": {"a": 3.5, "b": 6.278, "c": 14.383}, "sites": [["W", "2a", 0, 0.0565, 0], ["W", "2a", 0, 0.5882, 0.4853], ["Te", "2a", 0, 0.1921, 0.3914], ["Te", "2a", 0, 0.3144, 0.8481], ["Te", "2a", 0, 0.6603, 0.0938], ["Te", "2a", 0, 0.8453, 0.6371]], "relaxed_in": "r²SCAN+rVV10", "starting_structure": "a calculated one from the Materials Project"}, "ground_state": {"method": "r²SCAN+rVV10", "program": "our DFT code", "energy_above_hull_meV_per_atom": 0, "magnetic_order": "none"}, "notes_on_the_results": {"notes": ["The remaining notes are on the crystal's structure and ground state.", "The ground state's bands, in r²SCAN+rVV10, touch or overlap only slightly, and that functional can close a real gap."]}, "run_times": {"this_property": ["VASP, r²SCAN ground state with its core levels, 2 runs: 26 s (1 atom, 24×24×24 k-mesh) and 2.7 min (12 atoms, 294 k-points) on 16 vCPUs (AMD EPYC).", "VASP, r²SCAN ΔSCF core-level binding energy from a ground state and a core-hole run, 3 runs: from 5.2 min (27 atoms, 4×4×4 k-mesh) to 33 min (48 atoms, 32 k-points) on 16 vCPUs, summing to 53 min.", "Together these used 15 vCPU-hours.", "Its runs, timed or not, include those on its reference."]}}